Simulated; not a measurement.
{"step": "Ru(tmm)(CO)3* + O* → Ru(tmm)(CO)2* + CO2*", "covered_by": "O*, 15 in the cell, or 8.9 a nm²", "abbreviations": {"tmm": "trimethylenemethane, C4H6"}, "face": "Ru(10-15)", "about": "Part of a network of reactions for the thermal atomic layer deposition of Ru on itself. The slab was cut from the crystal at rev-vdW-DF2's lattice (a = 2.711, c = 4.276 Å), and is 7.2 Å thick, with its lowest 50% of atoms held. It has narrow (0001) terraces, between steps of both close-packed sorts. In rev-vdW-DF2's tests of this slab with Cl, CO and an adatom, a finer k-mesh than the energies' moved an energy of adsorption by up to 0.01 eV (0.6%), a wider cell (where the site was the same) by 0.01 eV (0.6%), and more held layers by 0.13 eV (7.0%), where the percentages are of those energies' mean size.", "method": "Plane-wave PAW DFT in our DFT code. rev-vdW-DF2 made the structures and vibrations, from starts that learned potentials proposed, and r²SCAN+rVV10, optB88-vdW and RPBE are single points on those structures. optB88-vdW is close kin to rev-vdW-DF2, so their agreement shows little. RPBE has no dispersion, so it binds large fragments too weakly, to the slab and to each other. A star marks what is adsorbed. Energies are electronic, with no zero-point energy unless they say so. PET-MAD ran with D3 dispersion. The slab is Ru100, with its lowest 50 atoms held, in a cell of 1.69 nm² by 25 Å, with a dipole correction. Its k-mesh is 2×2 shifted for structures and 2×2 shifted for energies, which are extrapolated from a Gaussian smearing of 0.2 eV. Each energy had a search for lower electronic states. rev-vdW-DF2's also tested for a magnet, and the other methods have spin only where it found one. In a bond or a structure the slab's atoms are marked (s) and the layer's (l), and z is from the slab's highest atom under the layer alone. Atoms count as bonded within 1.22 times the sum of their covalent radii plus 0.1 Å, and hollows of different stacking aren't told apart. Wavenumbers are with the slab held still, so by the reduced mass the stretch of a bond to one of its atoms is too low, by up to about half where that atom is much the lighter. The layer is held still too, so the stretch of a heavy atom's bond to one of its light atoms can be several times too low. The layer's copies are spectators, and whatever the equation names is added to them. Every structure has that same count, which stay whole on the slab but are arranged anew, and its energy is taken against the layer alone, as its own search arranged it, which needn't be the lowest way. What is added can squeeze the spectators into the rest of a small cell, which can cost more than on a wide face at this coverage. Only a metal atom that is added, bare or in a complex, may bond to spectators, and not if one of its ligands is their like. Any other bond to one counts as another species, and so as another step. Whether such a layer would form, or last at a process's temperature, isn't tested here. Each reactant and product is at its lowest found, in a cell of its own with the whole layer. But Ru(tmm)(CO)3* was sought by landing the free molecule, so a lower form may lie behind a barrier. A path may pass through such a form, and the values still count from the given one.", "the_layer_alone_in_rev-vdW-DF2": {"copies_by_their_bonds": {"O to 3 Ru": 12, "O to 2 Ru": 3}}, "search": "The learned potential PET-MAD began 36 scans and 80 guesses with the bonds half made, tried tops in 32 further arrangements of the spectators, and refined the lowest. Another search began from a low pose of Ru(tmm)(CO)3* that DFT had relaxed. DFT tried only the lowest few paths, and a lower one may exist. Moves between sites, of the spectators too, are taken to be faster than the step.", "known_errors": ["Against 15 barriers of small molecules on Ru, Rh, Ir and NiAl, derived from measurements (three are those of functionals that match molecular beams, one of them RPBE), the mean absolute error was 0.41 eV (46% of the mean size) in rev-vdW-DF2, 0.50 (55%) in r²SCAN+rVV10, 0.35 (39%) in optB88-vdW and 0.16 (18%) in RPBE. On average rev-vdW-DF2 put the 7 from the gas 0.56 eV (77%) too low, the 5 splittings on the surface 0.29 eV (31%) too low and the 3 recombinations 0.28 eV (22%) too high. In rev-vdW-DF2, 29 differences between them of over 0.2 eV (0.87 on average) were 58% off, and 86% had the right sign. So rev-vdW-DF2 missed our pass mark (0.2 eV and 25%, with differences under 50% off and 85% right in sign). RPBE met it. Trends between faces are barely tested. No measured case had a halogen, a precursor or a large ligand, or was on Mo or a silicide.", "In all 26 whole reactions that were checked against tabulated enthalpies (of metal halides, carbonyls and RuO₄), all four methods put the way from the gaseous precursor to the film too far uphill, by a mean 1.6 to 1.9 eV a molecule (47% to 57% of the mean size). Their spread doesn't show this error, and how it's shared among the steps is unknown.", "That check is of clean faces. Among spectators only two values were checked, water's binding among O on Ru and CO's barrier to burning among O on Rh (with 0.44 of a layer, against the measured 0.5), and the mean absolute error was 0.18 eV (20% of the mean size) in rev-vdW-DF2, 0.33 (37%) in r²SCAN+rVV10, 0.18 (21%) in optB88-vdW and 0.27 (30%) in RPBE. These are too few for a pass.", "A lower arrangement may exist. A fragment that is no step's reactant has seldom had such a start.", "Of 161 random states and tops on covered faces, a search twice as long from another seed found one lower by over 0.1 eV for 29 (18%), by 1.12 eV at most, and only a higher one for 25. It found one for 1 of the 2 that had none.", "In 14 random cases with no spin in the narrower cells, VASP's r²SCAN+rVV10 gave the saddles' heights over their two ends within 0.008 eV of this program's on average (1.0% of their mean size), and 0.04 eV at worst."], "outcome": "The top is a saddle that was converged on DFT's forces, with a negative curvature along its mode. DFT relaxations from its two sides gave the structures before and after it. Those could stop at 0.05 eV/Å, so either may be a shelf and no true minimum. It's the highest point of a path of several stages, not all of which DFT followed.", "top_above_the_reactants_eV": {"covered": {"rev-vdW-DF2": 1.62, "r²SCAN+rVV10": 1.69, "optB88-vdW": 1.61, "RPBE": 1.76, "range": "0.15 eV, 9% of their mean size (0.08 eV without RPBE)"}}, "rates": {"about": "By transition-state theory, at kT/h over the highest in free energy of the top and the two sides, with no tunnelling, diffusion or count of equivalent paths. Where two fragments meet, a constant is per site, and is to be multiplied by both coverages. The adsorbate's atoms vibrate harmonically on a rigid slab, with imaginary modes and those under 50 cm⁻¹ raised to that, which understates the entropy of what is loosely bound. They leave out the layer's own vibrations and the entropy of its arrangements. The products apart have no energy here, so no rise to them is counted.", "°C": [200, 300, 400], "forward": {"rev-vdW-DF2_zero_point_change_to_the_top_eV": -0.03, "rev-vdW-DF2_prefactor_over_the_top_at_300_°C_per_s": "6.8e+12", "log10_rate_constant_per_s": {"rev-vdW-DF2": [-4.2, -1.2, 0.9], "r²SCAN+rVV10": [-4.9, -1.8, 0.4], "optB88-vdW": [-4.1, -1.1, 1.0], "RPBE": [-5.7, -2.4, -0.1], "range": [1.6, 1.3, 1.1], "range_without_RPBE": [0.8, 0.7, 0.6]}}}, "in_rev-vdW-DF2": {"apart": {"Ru(tmm)(CO)3*": "Ru to 5 Ru; C to 1 Ru (×4); C to 2 Ru; O to 1 Ru", "O*": "O to 3 Ru"}, "along_the_path": {"before": {"eV_against_the_top_on_the_structures_mesh": -0.4, "parting_Ru1–C14_Å": 1.96, "forming_C14–O18_Å": 2.56, "bonded": "Ru to 5 Ru; C to 1 Ru (×4); C to 3 Ru; O to 1 Ru; O to 3 Ru"}, "top": {"eV_against_the_top_on_the_structures_mesh": 0.0, "parting_Ru1–C14_Å": 2.01, "forming_C14–O18_Å": 1.8, "bonded": "Ru to 5 Ru; C to 1 Ru (×4); C to 2 Ru; O to 1 Ru; O to 3 Ru"}, "after": {"eV_against_the_top_on_the_structures_mesh": -0.71, "parting_Ru1–C14_Å": 2.19, "forming_C14–O18_Å": 1.33, "bonded": "Ru to 5 Ru; C to 1 Ru (×4); C to 2 Ru; O to 1 Ru; O to 2 Ru"}}, "at_the_top": {"bonds_to_the_slab_Å": {"Ru1–Ru(s)": [2.74, 2.79, 2.79, 2.83, 2.83], "C5–Ru(s)": [2.36], "C6–Ru(s)": [2.22], "C9–Ru(s)": [2.12], "C14–Ru(s)": [2.27, 2.42], "O15–Ru(s)": [2.15], "C16–Ru(s)": [2.12], "O18–Ru(s)": [2.07, 2.13, 2.22]}, "own_bonds_Å": {"Ru1–C2": 2.25, "C2–C5": 1.47, "C5–C6": 1.42, "C5–C9": 1.46, "Ru1–C12": 1.91, "C12–O13": 1.15, "Ru1–C14": 2.01, "C14–O15": 1.23, "Ru1–C16": 2.04, "C16–O17": 1.17}, "bader_charge_e": -1.11, "bader_charges_e": {"Ru1": 0.5, "C2": -0.14, "C5": -0.06, "C6": -0.14, "C9": -0.15, "C12": 0.98, "O13": -1.07, "C14": 0.76, "O15": -1.06, "C16": 0.83, "O17": -1.06, "O18": -0.83}, "work_function_eV": {"the_layer_alone": 5.91, "with_it": 5.96}, "wavenumbers_cm-1": "355i 68 82 102 112 122 126 138 165 198 211 235 253 288 297 328 346 349 358 388 401 423 429 466 470 487 500 530 550 622 709 742 758 860 919 961 999 1024 1078 1130 1287 1345 1406 1430 1464 1508 1855 2017 2976 2989 3039 3049 3058 3128", "to_the_nearest_spectators_Å": ["H10–O(l) 2.49", "C9–O(l) 2.63", "O18–O(l) 2.72"]}}, "notes": ["Some of the clean face's values are from a cell of another width.", "The clean face's top is no saddle."], "doubts": ["Some of these results are doubtful; see the notes after them."], "notes_on_the_results": {"doubts": ["In rev-vdW-DF2 1 of 7 starts of Ru(tmm)(CO)3* didn't stay as they were. The lowest of those became Ru(tmm)(CO)2* + CO*, 0.33 eV above the given state, which may be short-lived.", "On PET-MAD 10 of 64 starts of Ru(tmm)(CO)3* on the clean face broke up, so it may split as it lands. Its state is only the lowest that stayed whole.", "Past the top the new bond has formed, but the products are still joined. DFT didn't follow the rest of the way, so the barrier may be too low."]}, "run_times": ["a search for a fragment's layers with the learned potential PET-MAD (140 atoms): 4,876 s on 16 vCPUs (AMD EPYC).", "anneals by molecular dynamics, and relaxations with a learned potential, and not DFT (115 atoms): 141 s on one shared H100.", "relaxations with a learned potential, and not DFT (115 atoms): 2 s on one shared H100.", "rev-vdW-DF2 relaxation of a slab in our DFT code, 5 runs (115 atoms): 202 to 586 s each on 16 vCPUs (AMD EPYC, Intel Xeon).", "rev-vdW-DF2 single point on a slab in our DFT code, with a search for lower electronic states, 4 runs (115 to 133 atoms): 98 to 1,432 s each on 16 vCPUs (AMD EPYC, Intel Xeon).", "a search for a fragment's poses with the learned potential PET-MAD (117 atoms): 899 s on 16 vCPUs (AMD EPYC).", "a search for a step's saddles with the learned potential PET-MAD, 4 runs (118 to 133 atoms): 4,207 to 9,413 s each on 16 vCPUs (AMD EPYC, Intel Xeon).", "a search for a fragment's poses among spectators with the learned potential PET-MAD (132 atoms): 1,452 s on 16 vCPUs (AMD EPYC).", "rev-vdW-DF2 search for a saddle and its ends in our DFT code, with the learned potential PET-MAD choosing the steps, 3 runs (133 atoms): 1,696 to 10,531 s each on 16 vCPUs (AMD EPYC, Intel Xeon).", "r²SCAN+rVV10 single point on a slab in our DFT code, with a search for lower electronic states, 2 runs (115 to 133 atoms): 299 to 477 s each on 16 vCPUs (AMD EPYC).", "optB88-vdW single point on a slab in our DFT code, with a search for lower electronic states, 2 runs (115 to 133 atoms): 84 to 102 s each on 16 vCPUs (AMD EPYC).", "RPBE single point on a slab in our DFT code, with a search for lower electronic states, 2 runs (115 to 133 atoms): 58 to 70 s each on 16 vCPUs (AMD EPYC).", "rev-vdW-DF2 force constants of an adsorbate by finite differences in our DFT code, 3 runs (133 atoms): 2,039 to 2,204 s each on 16 vCPUs (Intel Xeon)."]}